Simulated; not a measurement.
{"formula": "RbK2UBr6", "space_group": "R3", "property": "magnetic ground state among collinear orders", "method": {"name": "r²SCAN+U (U = 1 eV on uranium)", "program": "dft", "known_error": "On oxides and halides of Ce and uranium we have tested it on only two measured magnets, which are too few to give its error."}, "notes": ["The moments are spins alone, and a site's is that within a sphere whose radius is about 0.4 of its atom's shortest bond.", "The values with spin–orbit coupling rest on a further run, with no atom moved and the spins started along c. All the others leave it out. A small change in an actinide's spin doesn't show that the coupling matters little.", "The moments on uranium are the spins alone, without the orbital moment, which opposes the spin and is usually as large or larger. The real moments on uranium, and their order, may be quite different, or they may vanish.", "In our tests on UO₂, CeO₂ and CeF₃, the gap in r²SCAN+U was about 1 to 3 eV too narrow (against the measured gaps in Chen and Kaltsoyannis, J. Phys. Chem. C 126, 11426, 2022; Lukens et al., Chemical Science, 2023; and Itoh et al., Journal of Luminescence, 2009).", "With spin–orbit coupling a gap in r²SCAN+U is usually too narrow, so it needn't be nearer the real one than the gap without."], "caution": "Some of these results are doubtful; see the notes after them.", "structure": {"cell": {"a": 8.198, "c": 21.389}, "sites": [["Rb", "3a", 0, 0, 0], ["K", "3a", 0, 0, 0.2036], ["K", "3a", 0, 0, 0.7158], ["U", "3a", 0, 0, 0.5115], ["Br", "9b", 0.0475, 0.3444, 0.1065], ["Br", "9b", 0.059, 0.6723, 0.2651]], "relaxed_in": "r²SCAN+U (U = 1 eV on uranium)", "starting_structure": "a calculated one from the Alexandria database"}, "values": {"magnetic_order": "ferromagnetic", "kind_of_order_is_decided_in_this_method": false, "net_moment_μB_per_formula_unit": 3.0, "magnetisation_T": 0.084, "site_moments_μB": {"U": 2.79}, "with_spin_orbit": {"sizes_of_spin_moments_μB": {"U": 2.69}, "net_spin_moment_μB_per_formula_unit": 2.9}, "without_it_on_the_same_k_points": {"sizes_of_spin_moments_μB": {"U": 2.79}, "net_spin_moment_μB_per_formula_unit": 3.0}}, "ground_state": {"method": "r²SCAN+U", "program": "dft", "energy_above_hull_meV_per_atom": 35}, "notes_on_the_results": {"notes": ["The magnetic order is undecided, since the lowest states are too close to rank with confidence. One of them has opposed spins and no net moment, and the values are for another. The spins lie 8.2 Å or more apart and hardly couple, so they would be paramagnetic at all but the lowest temperatures.", "This is the lowest state found from five collinear starts. With the full k-points, and relaxed only where that promised a gain, the best other state, in which the share of U–U pairs that are opposed is none at 8.20 Å and all at 8.56 Å, lies within 0.1 meV per U of it.", "The electrons with a U may settle in several states, and this is the lowest that a search found in this cell. A run that starts from free atoms' orbitals, with high parallel spins, ends instead in a metal. That lies 73 meV per atom above the lowest state that a search of the orbitals finds, with both on a starting guess that a learned potential had relaxed and DFT hadn't."]}}